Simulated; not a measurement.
{"material": "amorphous Ge₃₀Te₂₆S₂₄Se₂₀", "nominal_atomic_percent": {"Ge": 30.0, "S": 24.0, "Se": 20.0, "Te": 26.0}, "how_its_cells_were_made": "A learned potential (a NEP) cooled 6 melts of about 100 atoms (starting temperature 1200 K) at 0.7 K/ps, under 0.3 GPa, and another, PET-MAD, annealed them. VASP, in r²SCAN+rVV10 without spin, then relaxed each glass's atoms and volume at 0 K. The melts were cooled under a load, which was chosen to bring six trial glasses near their measured densities. So fast a quench leaves more disorder than a real glass has, and the composition may really crystallise or unmix.", "cell": "Number 4 of 6. One cell's values scatter about the glass's.", "atoms_in_the_cell": {"Ge": 30, "S": 24, "Se": 20, "Te": 26}, "structure": {"method": "A learned potential's quench, last relaxed in r²SCAN+rVV10 by our DFT code.", "cubic_cell_side_angstrom": 14.54, "positions_angstrom": {"Ge": [[11.21, 4.05, 12.5], [2.01, 3.32, 7.25], [4.69, 6.88, 1.43], [3.26, 7.37, 12.23], [7.15, 0.86, 8.8], [9.53, 6.29, 0.18], [14.04, 13.25, 0.63], [5.38, 3.43, 7.7], [7.48, 4.12, 2.21], [10.02, 7.14, 7.42], [2.98, 14.39, 14.0], [11.74, 4.61, 8.99], [7.01, 11.42, 8.23], [5.07, 11.17, 5.2], [11.83, 9.11, 5.29], [12.88, 11.12, 12.51], [0.97, 8.52, 12.2], [1.37, 12.15, 9.01], [8.26, 9.65, 5.67], [10.45, 1.61, 9.97], [0.65, 3.07, 3.97], [3.54, 6.28, 8.52], [11.1, 3.95, 2.12], [5.31, 0.56, 12.23], [12.44, 5.51, 5.65], [0.55, 0.15, 6.87], [1.4, 9.07, 8.84], [6.34, 13.53, 1.19], [12.87, 13.5, 9.85], [9.52, 9.56, 13.3]], "S": [[10.23, 5.65, 5.76], [11.56, 8.78, 7.48], [2.35, 13.51, 7.53], [10.99, 6.15, 1.9], [4.45, 7.33, 10.29], [12.18, 0.72, 11.04], [0.55, 10.71, 12.44], [0.29, 7.71, 10.22], [8.72, 8.34, 0.51], [9.84, 8.93, 4.25], [3.79, 2.24, 6.55], [0.26, 2.1, 7.88], [5.12, 5.62, 7.1], [10.08, 6.08, 9.36], [0.45, 13.53, 10.51], [12.41, 12.98, 13.64], [9.29, 3.2, 3.19], [13.35, 5.41, 7.68], [8.67, 11.61, 6.72], [3.07, 8.13, 2.21], [3.8, 1.83, 13.45], [0.77, 0.17, 14.03], [9.07, 14.48, 9.54], [11.0, 2.7, 8.1]], "Se": [[7.81, 7.97, 7.3], [5.81, 13.42, 8.83], [12.74, 11.21, 4.71], [6.66, 9.96, 3.92], [1.41, 4.77, 5.42], [2.35, 7.77, 7.11], [14.51, 10.65, 7.82], [3.91, 13.08, 12.28], [13.02, 4.26, 10.95], [11.9, 9.31, 13.66], [8.76, 11.75, 13.67], [2.26, 4.46, 9.3], [8.75, 8.87, 11.15], [9.33, 2.97, 11.53], [11.75, 11.46, 10.46], [10.69, 6.33, 12.7], [2.89, 10.58, 9.94], [5.19, 10.17, 7.35], [0.25, 11.16, 1.5], [8.04, 4.47, 14.46]], "Te": [[5.5, 2.39, 10.2], [12.78, 0.1, 2.53], [7.54, 14.3, 3.53], [5.35, 13.76, 5.17], [3.82, 4.58, 2.38], [7.4, 0.44, 13.9], [0.03, 6.89, 13.98], [5.46, 7.68, 13.61], [6.77, 6.46, 3.13], [12.71, 13.65, 7.24], [6.55, 11.07, 0.39], [12.11, 2.69, 0.05], [1.25, 0.55, 4.39], [7.45, 11.11, 10.72], [10.24, 14.28, 1.46], [5.81, 2.22, 2.71], [13.53, 7.41, 4.3], [1.94, 5.19, 12.93], [9.53, 12.08, 2.89], [12.52, 3.18, 4.33], [3.79, 13.79, 1.86], [1.35, 3.61, 1.53], [2.62, 10.95, 4.36], [7.47, 2.28, 6.64], [12.27, 10.69, 2.22], [3.5, 10.57, 1.78]]}}, "density": {"method": "The volume that VASP's r²SCAN+rVV10 gave after the learned potential's quench.", "known_error": "It was about 4% under the measured density in 32 chalcogenide glasses and films.", "g_per_cm3": 4.24}, "thermal_conductivity": {"method": "Calculated by the harmonic theory of Allen and Feldman, in r²SCAN+rVV10 without spin, by our plane-wave PAW DFT code. That relaxed the cell's atoms again at its volume, to 0.003 eV/Å, and found its force constants by perturbation theory, at 300 eV and Γ. They were interpolated to 4×4×4 wavevectors, with the long-ranged forces of the Born charges. A mode's diffusivity sums its couplings to the others by the heat flux, and we gave that sum's delta function a Gaussian's standard deviation of 0.43 meV, which is four spacings of the lower half of the modes. The modes have Bose–Einstein statistics, and the structure is frozen at every temperature. Anharmonicity, the long free paths of sound waves, any electrons' heat and a film's interfaces are left out.", "known_error": "It usually reads low, and it failed its check on changes. For about 35 chalcogenide glasses and films at room temperature, it gave a median of about 0.75 of the measured value, and 0.6 to 1.15 for eight in ten. Most bulk selenides read about 0.7, as did Ge₂Sb₂Te₅, the best-measured film, while one laboratory's films and two Te-rich glasses mostly read high. It followed the changes among bulk Ge–Ga–Se glasses, but among like tellurides it did worse than assuming none. Other temperatures are unchecked, and many such glasses soften or crystallise below 600 K.", "at_300_k_w_per_m_k": 0.161, "along_x_y_and_z_at_300_k_w_per_m_k": [0.141, 0.19, 0.153], "by_temperature_w_per_m_k": {"100 K": 0.144, "150 K": 0.153, "200 K": 0.158, "250 K": 0.16, "300 K": 0.161, "400 K": 0.163, "500 K": 0.164, "600 K": 0.164}}, "dielectric_response": {"method": "Perturbation theory in r²SCAN+rVV10 by our DFT code, on one shifted k-point, with the ions' part from the harmonic modes at Γ. One soft mode can dominate that part in a cell.", "known_error": "These weren't checked against measurements, and defect levels in a quenched cell's gap can inflate them. In 99 chalcogenide cells the electronic constant was a median 6% above that of a method in VASP, and the static one 9%. In this cell, the program warned that the k-points may be too few for this response.", "electronic_dielectric_constant": 9.0, "static_dielectric_constant": 25.6, "mean_born_charges_e": {"Ge": 2.52, "S": -1.73, "Se": -1.36, "Te": -0.27}}, "run_times": ["r²SCAN+rVV10 relaxation, perturbation theory with a field and Allen–Feldman sums in our DFT code (100 atoms): 1,028 s on 16 vCPUs (AMD EPYC)."]}